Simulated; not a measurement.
{"formula": "TiSnO4", "space_group": "I4_1md", "property": "point defect", "of": {"defect": "Al on Sn's site"}, "method": {"name": "r²SCAN supercell at one k-point, searched from several starting structures in PBEsol, relaxed in VASP, given its energies by single points in our DFT code, corrected for its size, and set against HSE06's band edges", "program": "VASP 6.6.1 for the supercells' structures, with our DFT code for their energies, our DFT code for the band edges and the permittivity, and pydefect 0.10.1 for the correction", "known_error": "Twenty-four acceptors' levels were 0.26 eV from measured ones on average, and mostly too deep, and localised holes were up to 0.8 eV too deep; formation energies were 0.5 eV off for Schottky and Frenkel pairs, nearly all in halides, and a like calculation of neutral oxygen vacancies was 0.8 eV off. All those tests but the oxygen vacancies' had VASP's energies for the supercells, and not our DFT code's. The cells weren't relaxed again in our DFT code, which would usually change the energies only slightly. A capture's relaxation and emission peak are more sensitive to that."}, "notes": ["Charges from +1 to −1 were calculated, in a supercell of 96 atoms whose images lie 11.2 Å apart. There, at one mean-value k-point, away from Γ, VASP relaxed nine defect structures with PBEsol, and then, with r²SCAN, the best at each charge that the defect held. A relaxation stops, often at its first step in the second functional, once it is predicted to gain under 4 meV more in the first or 8 meV in the second, and that gain is counted. One that runs out of steps may have up to 50 meV left. The size correction (after Kumagai and Oba) uses a static permittivity of 26 to 137 by axis.", "The remaining notes are on the crystal's structure and ground state.", "The gap in r²SCAN is typically 20 to 30% too narrow, by our tests."], "caution": "Some of these results are doubtful; see the notes after them.", "structure": {"cell": {"a": 6.618, "c": 6.177}, "sites": [["Ti", "4a", 0, 0, 0], ["Sn", "4a", 0, 0, 0.4978], ["O", "8b", 0, 0.1932, 0.7589], ["O", "8b", 0, 0.1965, 0.2363]], "relaxed_in": "r²SCAN", "starting_structure": "a calculated one from the Alexandria database"}, "values": {"host_band_gap_eV": 3.44, "stable_charges": null, "transition_levels": [{"charges": "+1/0", "above_valence_band_eV": null, "below_conduction_band_eV": null}, {"charges": "0/-1", "above_valence_band_eV": null, "below_conduction_band_eV": null}], "formation_energy_with_fermi_level_at_valence_band_top_eV": {"+1": null, "0": 1.75, "-1": 2.44}, "formation_energy_with_fermi_level_in_mid_gap_eV": 0.72, "growth_for_these_energies": {"favours_the_defect": "most", "chemical_potentials_from_elements_at_0_K_eV": {"Al": -6.62, "Sn": -3.41}, "in_equilibrium_with": ["the phases into which the crystal would decompose, in its place", "O₂ gas at 1000 K and 1 bar", "solid SnO₂ from the Materials Project", "solid Al₂O₃ from the Materials Project"]}, "unpaired_electrons": {"+1": null, "0": 1, "-1": 0}, "capture_of_a_carrier": {"charge_before": 0, "captures": "electron", "zero_phonon_line_eV": 2.75, "relaxation_energy_eV": 1.07, "mean_phonon_energy_meV": 57, "huang_rhys_factor": 18.9, "classical_barrier_to_nonradiative_capture_eV": 0.66, "emission_peak_if_radiative_eV": 1.68, "emission_width_at_300_K_eV": 0.65}}, "ground_state": {"method": "r²SCAN", "program": "our DFT code", "energy_above_hull_meV_per_atom": 49, "magnetic_order": "none"}, "notes_on_the_results": {"notes": ["Aligned by the mean electrostatic potential, HSE06's valence-band top lies 0.75 eV below r²SCAN's, and its conduction-band bottom 0.50 eV above r²SCAN's, whose gap is 2.18 eV with the supercell's settings. These values leave out spin–orbit coupling, which hardly changes the ground state's gap. Unless it is said below, a deep level stays put while those edges move, so its depth changes by that edge's shift.", "The formation energies and levels are from single points in our DFT code with r²SCAN, at the same k-point, on the structures that VASP relaxed: the perfect cell's and the defect's at charges of +1 and −1, and also as the trapped hole distorts it. The elements' energies are our DFT code's too, as the chemical potentials are. The structures, the spins, the orbitals that decide which states count and the relaxation that follows a capture are VASP's. So are r²SCAN's own gap and band edges above, and the energy by which the perfect crystal traps a carrier, which therefore compares only roughly with the energies here.", "The level (+1/0) isn't settled, since if the localised hole comes out too deep, it comes out too near the valence band. At the level (0/−1) the hole is localised on a single O (one with 1 Al, 1 Sn and 1 Ti neighbours). Its energy is taken from the orbital that it empties, in the distorted cell with that orbital filled, since r²SCAN would spread it out, and moves with the valence-band top from r²SCAN to HSE06.", "At a charge of −1, it has 6 O at 1.93 to 1.97 Å, where Sn had 6 O at 2.03 to 2.07 Å. At a charge of +1, it has 6 O at 1.80 to 2.02 Å, where Sn had 6 O at 2.03 to 2.07 Å, and lies 0.3 Å off the site, and one O atom has moved 0.8 Å off its site, and two O have formed a bond of 1.53 Å. At a charge of 0 the defect has the localised hole. 76% of its orbital is on one O. The O's bond to Ti, of 1.93 Å, lengthens by 0.35 Å, its bond to Al, of 1.93 Å, lengthens by 0.01 Å, and its bond to Sn, of 2.08 Å, lengthens by 0.04 Å.", "These energies put the crystal 49 meV per atom above its competing phases of other formulas, so it is taken as level with them, which narrows the chemical potentials' range or fixes them.", "At a charge of 0 the defect can capture an electron from the conduction-band bottom, which frees 2.75 eV. The atoms then move, by 2.6 amu^½ Å in mass-weighted distance, and give 1.07 eV to phonons, so the emission peaks at 1.68 eV. Of that relaxation, 0.31 eV is the correction for the cell's size, mostly for the ions' polarisation beyond it. The motion and its forces are only those within the cell. By the forces that set off that motion, the phonons' mean energy is 57 meV, and so the Huang–Rhys factor is 19. That makes the band 0.58 eV wide at half its height in the cold, and 0.65 eV at 300 K. The two states' parabolas cross 0.66 eV up, which is the classical barrier to capture without light. Any error in HSE06's gap passes into these energies. Stiff modes rule the phonons' mean energy, so the Huang–Rhys factor is a lower bound. In our tests in GaN, this method's emission peaks were 0.15 to 0.9 eV too low.", "By this method a hole also traps itself in the perfect crystal, by 0.21 eV, so no more than the rest of its depth binds it to the defect.", "O₂ is taken as no richer than at 1000 K and 1 bar, and all else is at 0 K. With the Fermi level less than 1.00 eV below the conduction-band bottom its energy is below zero, so it would form until it had pushed the Fermi level back.", "The charge 0 is stable by only 0.27 eV, which is within this method's error, so it may not be stable at all. This Al has no valence electron left to give once the defect's charge is −1, so at +1 the further holes are on the host's atoms. Only the nearest neighbours are listed, so longer bonds may be left out. In such a compound of Ti, HSE06's gap may be too wide as well as too narrow, and the levels' depths err with it. The edges' error also passes into the formation energies of charged states, and of those with a shallow or localised carrier.", "With two or more holes, this defect may have a lower structure than the search found, since two O atoms can then bond, and not every pair was tried. So the values that this is likeliest to change aren't given, and the others are for the structures that were found.", "The remaining notes are on the crystal's structure and ground state.", "Another structure of this formula, one from the Materials Project in space group Cmmm, lies 24 meV per atom below the crystal."]}, "run_times": {"this_property": ["Our DFT code, r²SCAN single point, 5 runs: from 8 s (12 atoms, 4×4×4 k-mesh) to 93 s (96 atoms, 1 k-point, charged cell) on 4 vCPUs, summing to 6.2 min.", "Our DFT code, HSE06 single point (12 atoms, 4×4×4 k-mesh): 14 s on 16 vCPUs (AMD EPYC).", "Our DFT code, r²SCAN single point with band energies, 2 runs (12 atoms, 5×5×5 k-mesh): 9 s (bands at 4 k-points) and 31 s (bands at 18 k-points) on 4 vCPUs.", "Our DFT code, r²SCAN DFPT Γ-point phonons, permittivity and Born charges with their ground state (12 atoms, 5×5×5 k-mesh, further k-points of its own for the field's response): 26 s on 16 vCPUs (AMD EPYC).", "Our DFT code, r²SCAN DFPT Γ-point phonons with their ground state (12 atoms, 8×8×8 k-mesh): 53 s on 16 vCPUs (AMD EPYC).", "pydefect, finite-size charge corrections, 14 runs: 2 to 4 s each on 4 vCPUs, summing to 32 s.", "Its runs, timed or not, include those on the perfect crystal, and any on an element, but not those behind its hull of competing phases."]}}